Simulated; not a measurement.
{"material": "amorphous Ta₁O₁.₈₂N₀.₄₅ on monolayer WS₂", "family": "amorphous insulators on monolayer channels", "design": {"channel": "WS2", "host": "Ta", "guest": null, "share": 0.2, "nitrogen": 0.2}, "what": "one periodic stack of amorphous Ta₁O₁.₈₂N₀.₄₅ and monolayer WS₂, with two interfaces", "formula": "Ta34W12H8N16O65S24", "method": "A stack is periodic, with one perfect trigonal prismatic sheet of 12 formula units between the two faces of a film of the insulator. The film was melted and quenched alone by the learned potential PET-MAD, with every mass set to 25 u, and four hydrogens on each face, which extra anions balance (two H₂O in an oxide). Restraints kept it within 21 Å, the anions apart, and each hydrogen on an anion near its face. That potential, with D3's dispersion, laid the sheet on the film and set the stack's height. Then r²SCAN+rVV10 relaxed its atoms for up to about eight steps at Γ, and r²SCAN at one other k-point lined up the sheet and the film's middle by the potentials at their atoms. The insulator's edges are medians over 6 cells of the glass alone, which PET-MAD quenched and r²SCAN relaxed. They are from PBE0 with 1/ε∞ of exact exchange, in one snapshot of PET-MAD's zero-point and 300 K vibrations. The sheet is cut from the 2H crystal, as r²SCAN+rVV10 relaxes that. Its edges are the free sheet's in HSE06, each moved as spin–orbit coupling moves r²SCAN's. The code is our DFT code, but for the crystal, the spin–orbit shifts and the glass's ε∞, which are VASP's.", "check_against_measurements": {"summary": "This method failed its check, against 20 barriers for holes by photoemission on MoS₂ and WS₂ of one or more layers. A change of insulator was 1.31 eV off (root mean square), where 0.5 was allowed and predicting no change gives 1.28. The values were 1.0 eV off, and the worst, one each of TiO₂ and ZnO, 2.5 eV. Three changes of channel on silica were 0.95 eV off, against 0.57. Six conduction edges by internal photoemission were from 0.4 eV too low to 1.4 eV too high. These figures are from before hydrogen was tethered to the anions in the melt. The channel's gap, which the barrier for electrons subtracts, is unchecked, as are the density, the permittivity and the bonds.", "properties": {}}, "caveats": ["The barriers rest on the dipoles of the film's faces, which the potential and the assumed amount of hydrogen set, and the standard errors leave that out. The potential feels no long-range field, and nothing keeps a film unpolarised. So a stack's barriers are for the film's middle, between faces whose own can differ by 2 eV. An insulator that is grown on a sheet may meet it quite differently, and its screening of the sheet's gap isn't included.", "A stack has a gap if r²SCAN gives it over 0.3 eV at its one k-point. The others are averaged in, and the mean is unsound if they are the majority.", "By our own rule, a cell is partly crystallised if its cations' strongest Bragg peak is over half a perfect crystal's. Glassy ones have 0.15 to 0.4 of it, and some lie between.", "The hybrid's gaps of these glasses can miss those of real films by about 2 eV either way. Silica's is 9.9 eV against a measured 8.9 (Afanas'ev and Stesmans, 2000).", "The quick quench leaves defects in some films, such as molecules of water, or silicon with under four anions."], "this_stack": {"electron_barrier_ev": 0.157, "hole_barrier_ev": 1.932, "r2scan_gap_at_one_k_point_ev": 1.628}, "mean_of_all_stacks": {"electron_barrier_ev": 0.338, "hole_barrier_ev": 1.748, "percent_with_a_gap": 100.0}, "partly_crystallised": false, "strongest_bragg_peak_of_the_cations": 0.192, "closest_pair_across_without_hydrogen": {"atoms": "S–O", "angstrom": 3.03}, "hydrogens_on_no_anion": 0, "oxygens_with_two_or_more_hydrogens": 0, "quench_ps": 14.1, "structure_from_learned_potential": {"lattice_angstrom": [[10.97, 0.0, 0.0], [-5.485, 9.5, 0.0], [0.0, 0.0, 27.947]], "sites_fractional": [["W", 0.1585, 0.6579, 0.0596], ["S", 0.8252, 0.3248, 0.0039], ["S", 0.825, 0.3248, 0.1158], ["W", 0.326, 0.9906, 0.0594], ["S", 0.9918, 0.6572, 0.0036], ["S", 0.9918, 0.6585, 0.1156], ["W", 0.1578, 0.1584, 0.0595], ["S", 0.8234, 0.8238, 0.0038], ["S", 0.8252, 0.8248, 0.1157], ["W", 0.3244, 0.4903, 0.0598], ["S", 0.9915, 0.1581, 0.0037], ["S", 0.9918, 0.1582, 0.1157], ["W", 0.4916, 0.8245, 0.0599], ["S", 0.1588, 0.491, 0.0038], ["S", 0.1586, 0.4914, 0.1156], ["W", 0.4909, 0.3238, 0.0599], ["S", 0.1589, 0.9909, 0.0036], ["S", 0.1574, 0.9903, 0.1139], ["W", 0.6584, 0.658, 0.0603], ["S", 0.3245, 0.3239, 0.004], ["S", 0.3245, 0.3244, 0.1155], ["W", 0.8249, 0.9914, 0.0597], ["S", 0.4916, 0.6571, 0.0045], ["S", 0.491, 0.6572, 0.1158], ["W", 0.6585, 0.1579, 0.0598], ["S", 0.3259, 0.8244, 0.0038], ["S", 0.3247, 0.8248, 0.1157], ["W", 0.8257, 0.4912, 0.0599], ["S", 0.4919, 0.1583, 0.0037], ["S", 0.491, 0.1576, 0.1156], ["W", 0.9902, 0.823, 0.0592], ["S", 0.6587, 0.4915, 0.0046], ["S", 0.6578, 0.4905, 0.1157], ["W", 0.9915, 0.3245, 0.0598], ["S", 0.658, 0.9909, 0.0039], ["S", 0.6584, 0.9915, 0.1158], ["Ta", 0.9709, 0.1202, 0.5708], ["Ta", 0.8928, 0.5023, 0.4254], ["O", 0.436, 0.7864, 0.3707], ["N", 0.9425, 0.1529, 0.3548], ["O", 0.4641, 0.1831, 0.6346], ["O", 0.5652, 0.8002, 0.4776], ["O", 0.0008, 0.1969, 0.6326], ["O", 0.2064, 0.018, 0.6965], ["O", 0.478, 0.0845, 0.2799], ["Ta", 0.2575, 0.6727, 0.6559], ["O", 0.4696, 0.7899, 0.6605], ["O", 0.478, 0.4463, 0.9125], ["N", 0.8081, 0.3287, 0.6909], ["Ta", 0.1093, 0.4652, 0.5533], ["O", 0.9981, 0.0363, 0.5062], ["Ta", 0.8588, 0.4703, 0.2856], ["O", 0.7628, 0.5729, 0.3075], ["O", 0.8675, 0.7265, 0.5945], ["O", 0.2405, 0.0009, 0.2171], ["O", 0.914, 0.0206, 0.2566], ["Ta", 0.2018, 0.8834, 0.7466], ["O", 0.3379, 0.8187, 0.4727], ["Ta", 0.6101, 0.842, 0.7048], ["O", 0.6525, 0.6326, 0.2153], ["O", 0.1563, 0.1333, 0.5794], ["O", 0.5588, 0.5285, 0.8115], ["O", 0.0585, 0.5854, 0.6678], ["O", 0.8942, 0.4377, 0.354], ["N", 0.4713, 0.1614, 0.8359], ["O", 0.1375, 0.0305, 0.4132], ["Ta", 0.5802, 0.4974, 0.7441], ["O", 0.2834, 0.2795, 0.665], ["O", 0.4895, 0.3303, 0.3121], ["O", 0.5817, 0.6625, 0.728], ["Ta", 0.7063, 0.7542, 0.5948], ["O", 0.072, 0.6681, 0.4189], ["O", 0.5393, 0.8816, 0.76], ["O", 0.2723, 0.817, 0.6946], ["O", 0.7996, 0.9521, 0.5726], ["N", 0.2915, 0.9062, 0.3643], ["O", 0.2404, 0.0198, 0.4962], ["O", 0.4501, 0.2943, 0.5511], ["O", 0.2869, 0.3026, 0.849], ["O", 0.0077, 0.7689, 0.5062], ["N", 0.987, 0.2792, 0.5382], ["O", 0.8206, 0.4936, 0.4857], ["Ta", 0.7925, 0.7102, 0.3626], ["N", 0.2152, 0.7166, 0.8952], ["O", 0.0415, 0.2568, 0.725], ["O", 0.764, 0.5444, 0.3986], ["O", 0.7124, 0.4034, 0.2379], ["O", 0.2652, 0.5327, 0.6946], ["O", 0.989, 0.8305, 0.3397], ["O", 0.5383, 0.7512, 0.567], ["Ta", 0.2757, 0.7517, 0.4122], ["Ta", 0.584, 0.4697, 0.2545], ["O", 0.7371, 0.4407, 0.5833], ["Ta", 0.0275, 0.9188, 0.4688], ["O", 0.0104, 0.5622, 0.5571], ["O", 0.4976, 0.5172, 0.4619], ["Ta", 0.3139, 0.4542, 0.449], ["Ta", 0.564, 0.3807, 0.6099], ["O", 0.1686, 0.339, 0.2858], ["O", 0.5641, 0.4088, 0.6793], ["O", 0.8742, 0.3183, 0.4308], ["O", 0.2315, 0.2796, 0.4801], ["Ta", 0.6617, 0.7121, 0.4589], ["O", 0.7396, 0.8012, 0.31], ["Ta", 0.5477, 0.7241, 0.3279], ["O", 0.3021, 0.3696, 0.386], ["N", 0.2774, 0.5448, 0.5101], ["Ta", 0.382, 0.18, 0.6945], ["Ta", 0.1555, 0.3372, 0.6721], ["Ta", 0.8466, 0.2224, 0.7326], ["O", 0.1794, 0.4627, 0.6138], ["Ta", 0.3974, 0.7386, 0.5288], ["Ta", 0.4826, 0.9721, 0.3315], ["O", 0.0183, 0.5921, 0.2612], ["N", 0.4046, 0.3071, 0.7523], ["N", 0.4254, 0.3219, 0.2226], ["O", 0.9655, 0.4246, 0.7658], ["O", 0.7261, 0.6735, 0.5182], ["O", 0.7144, 0.1589, 0.7853], ["O", 0.2879, 0.7268, 0.5834], ["O", 0.5664, 0.5518, 0.6035], ["Ta", 0.3311, 0.3594, 0.3212], ["Ta", 0.359, 0.1502, 0.2563], ["O", 0.0316, 0.7227, 0.7455], ["Ta", 0.922, 0.5148, 0.7207], ["O", 0.4343, 0.0784, 0.7412], ["N", 0.6334, 0.0998, 0.3681], ["O", 0.2478, 0.5661, 0.4154], ["Ta", 0.5229, 0.0286, 0.7976], ["Ta", 0.3279, 0.1933, 0.8089], ["O", 0.7286, 0.8084, 0.6567], ["O", 0.1797, 0.0156, 0.7912], ["Ta", 0.1649, 0.9786, 0.3537], ["O", 0.7604, 0.5255, 0.7463], ["O", 0.5119, 0.9402, 0.8552], ["Ta", 0.4238, 0.5126, 0.856], ["N", 0.458, 0.5466, 0.2958], ["N", 0.2275, 0.1323, 0.3084], ["N", 0.8479, 0.2641, 0.2857], ["O", 0.7578, 0.0351, 0.7045], ["O", 0.3056, 0.8482, 0.7957], ["Ta", 0.826, 0.2326, 0.368], ["O", 0.2968, 0.56, 0.8238], ["N", 0.6082, 0.6757, 0.3869], ["Ta", 0.3438, 0.7418, 0.8516], ["Ta", 0.2717, 0.1789, 0.5267], ["O", 0.541, 0.8731, 0.2905], ["Ta", 0.9818, 0.1899, 0.2905], ["Ta", 0.8701, 0.6116, 0.5441], ["N", 0.8566, 0.8153, 0.4291], ["N", 0.4815, 0.6936, 0.8858], ["H", 0.8502, 0.9311, 0.2733], ["H", 0.758, 0.1957, 0.2676], ["H", 0.1925, 0.9796, 0.1864], ["H", 0.7095, 0.7301, 0.2238], ["H", 0.5465, 0.7525, 0.9123], ["H", 0.1378, 0.6963, 0.9185], ["H", 0.5456, 0.5107, 0.935], ["H", 0.4933, 0.1705, 0.8714]]}, "structure_after_r2scan": {"lattice_angstrom": [[10.97, 0.0, 0.0], [-5.485, 9.5, 0.0], [0.0, 0.0, 27.947]], "sites_fractional": [["W", 0.1157, 0.6327, 0.0658], ["S", 0.7818, 0.2985, 0.0093], ["S", 0.7823, 0.2989, 0.1218], ["W", 0.2824, 0.9654, 0.0656], ["S", 0.9493, 0.6317, 0.0091], ["S", 0.9484, 0.6324, 0.1218], ["W", 0.1149, 0.1331, 0.0651], ["S", 0.7806, 0.7984, 0.0091], ["S", 0.7825, 0.7998, 0.1213], ["W", 0.2815, 0.4649, 0.0657], ["S", 0.948, 0.1325, 0.009], ["S", 0.9486, 0.1326, 0.1216], ["W", 0.4485, 0.7991, 0.0662], ["S", 0.1156, 0.466, 0.0095], ["S", 0.115, 0.4654, 0.1219], ["W", 0.4475, 0.2983, 0.0655], ["S", 0.1154, 0.9653, 0.0092], ["S", 0.1131, 0.9647, 0.1203], ["W", 0.6152, 0.6322, 0.0659], ["S", 0.2815, 0.299, 0.0091], ["S", 0.2808, 0.2981, 0.1217], ["W", 0.7819, 0.9659, 0.0654], ["S", 0.448, 0.6326, 0.0101], ["S", 0.4484, 0.6316, 0.1222], ["W", 0.6153, 0.1324, 0.0656], ["S", 0.2828, 0.7992, 0.0098], ["S", 0.2817, 0.7992, 0.1223], ["W", 0.7827, 0.4654, 0.0655], ["S", 0.4485, 0.1321, 0.0093], ["S", 0.4486, 0.1324, 0.1218], ["W", 0.9473, 0.7976, 0.065], ["S", 0.6158, 0.4652, 0.0099], ["S", 0.6154, 0.4644, 0.1212], ["W", 0.9485, 0.2989, 0.0655], ["S", 0.6144, 0.9652, 0.0095], ["S", 0.6159, 0.9662, 0.122], ["Ta", 0.9849, 0.1313, 0.5713], ["Ta", 0.904, 0.5053, 0.4238], ["O", 0.4484, 0.7905, 0.3662], ["N", 0.9548, 0.1577, 0.3523], ["O", 0.4771, 0.1924, 0.6311], ["O", 0.584, 0.8125, 0.4745], ["O", 0.0136, 0.2118, 0.6321], ["O", 0.2171, 0.0283, 0.6936], ["O", 0.4834, 0.079, 0.2735], ["Ta", 0.2717, 0.6806, 0.6548], ["O", 0.4835, 0.7932, 0.6588], ["O", 0.4608, 0.4555, 0.9142], ["N", 0.8273, 0.3371, 0.6894], ["Ta", 0.1299, 0.4792, 0.5528], ["O", 0.0143, 0.045, 0.5058], ["Ta", 0.8776, 0.4796, 0.2837], ["O", 0.7787, 0.5776, 0.3067], ["O", 0.8827, 0.7371, 0.5927], ["O", 0.23, 0.9993, 0.2207], ["O", 0.9371, 0.031, 0.2541], ["Ta", 0.2132, 0.8939, 0.7434], ["O", 0.3526, 0.8262, 0.4686], ["Ta", 0.6236, 0.8476, 0.704], ["O", 0.6648, 0.6323, 0.2151], ["O", 0.1665, 0.1411, 0.5797], ["O", 0.5633, 0.526, 0.811], ["O", 0.0731, 0.5923, 0.6675], ["O", 0.9094, 0.4437, 0.3517], ["N", 0.4832, 0.1733, 0.8311], ["O", 0.1543, 0.0341, 0.4124], ["Ta", 0.592, 0.5022, 0.7438], ["O", 0.3013, 0.2933, 0.661], ["O", 0.5014, 0.3272, 0.309], ["O", 0.5989, 0.6706, 0.7282], ["Ta", 0.7212, 0.7641, 0.5937], ["O", 0.0854, 0.6702, 0.4169], ["O", 0.5486, 0.8889, 0.7573], ["O", 0.2864, 0.8278, 0.6916], ["O", 0.8134, 0.9631, 0.5723], ["N", 0.3047, 0.9105, 0.3606], ["O", 0.255, 0.0304, 0.4957], ["O", 0.458, 0.3078, 0.5498], ["O", 0.2886, 0.3054, 0.8461], ["O", 0.025, 0.7769, 0.5054], ["N", 0.0102, 0.2928, 0.5369], ["O", 0.8383, 0.5033, 0.4847], ["Ta", 0.809, 0.7158, 0.3611], ["N", 0.232, 0.7368, 0.8923], ["O", 0.0591, 0.2618, 0.7247], ["O", 0.7754, 0.5477, 0.3973], ["O", 0.7281, 0.4068, 0.237], ["O", 0.2792, 0.542, 0.6949], ["O", 0.0051, 0.8349, 0.3377], ["O", 0.5546, 0.7609, 0.5637], ["Ta", 0.2886, 0.7564, 0.4088], ["Ta", 0.5961, 0.4679, 0.2526], ["O", 0.7479, 0.4498, 0.5815], ["Ta", 0.043, 0.9264, 0.4685], ["O", 0.0244, 0.5697, 0.5569], ["O", 0.5154, 0.5254, 0.4617], ["Ta", 0.3318, 0.4644, 0.4486], ["Ta", 0.5745, 0.3906, 0.6085], ["O", 0.1872, 0.3549, 0.288], ["O", 0.5811, 0.4167, 0.6781], ["O", 0.874, 0.3176, 0.4276], ["O", 0.2435, 0.2895, 0.4785], ["Ta", 0.6771, 0.7208, 0.4575], ["O", 0.756, 0.8063, 0.3089], ["Ta", 0.5641, 0.7295, 0.3254], ["O", 0.325, 0.3779, 0.386], ["N", 0.2962, 0.5583, 0.5086], ["Ta", 0.3953, 0.1881, 0.6917], ["Ta", 0.1726, 0.3481, 0.6718], ["Ta", 0.8642, 0.229, 0.7313], ["O", 0.1984, 0.4753, 0.6134], ["Ta", 0.4144, 0.7531, 0.5267], ["Ta", 0.4928, 0.9715, 0.3253], ["O", 0.0384, 0.6041, 0.2605], ["N", 0.4116, 0.3142, 0.7486], ["N", 0.435, 0.3213, 0.2207], ["O", 0.9801, 0.4307, 0.7649], ["O", 0.7431, 0.6841, 0.5166], ["O", 0.7295, 0.1666, 0.7829], ["O", 0.3021, 0.735, 0.5808], ["O", 0.5792, 0.5636, 0.6029], ["Ta", 0.3466, 0.3652, 0.3212], ["Ta", 0.3656, 0.1522, 0.2551], ["O", 0.0439, 0.7324, 0.7425], ["Ta", 0.9344, 0.5202, 0.7203], ["O", 0.4487, 0.0886, 0.7372], ["N", 0.6436, 0.1038, 0.3613], ["O", 0.2643, 0.5719, 0.413], ["Ta", 0.5363, 0.0395, 0.7949], ["Ta", 0.3365, 0.2028, 0.8062], ["O", 0.7449, 0.8172, 0.6556], ["O", 0.1912, 0.0241, 0.7885], ["Ta", 0.1788, 0.985, 0.3523], ["O", 0.771, 0.5256, 0.7474], ["O", 0.5267, 0.9529, 0.852], ["Ta", 0.4243, 0.5169, 0.8534], ["N", 0.4795, 0.5501, 0.2947], ["N", 0.2383, 0.1422, 0.3081], ["N", 0.866, 0.2715, 0.2836], ["O", 0.7724, 0.041, 0.7038], ["O", 0.3195, 0.8619, 0.7926], ["Ta", 0.8364, 0.2364, 0.3641], ["O", 0.3053, 0.5709, 0.8209], ["N", 0.6258, 0.6848, 0.3855], ["Ta", 0.3564, 0.7546, 0.8485], ["Ta", 0.2799, 0.1873, 0.5261], ["O", 0.5582, 0.875, 0.286], ["Ta", 0.0017, 0.1989, 0.2887], ["Ta", 0.8847, 0.6186, 0.5433], ["N", 0.8737, 0.8213, 0.4276], ["N", 0.4931, 0.7027, 0.8812], ["H", 0.8736, 0.9395, 0.2694], ["H", 0.7787, 0.2057, 0.2639], ["H", 0.159, 0.9712, 0.1959], ["H", 0.6787, 0.7254, 0.2189], ["H", 0.5542, 0.7558, 0.9095], ["H", 0.1552, 0.7099, 0.9168], ["H", 0.5127, 0.524, 0.9385], ["H", 0.5161, 0.1934, 0.8658]]}, "definitions": "The barrier for holes is the channel's valence edge less the insulator's, and that for electrons is the insulator's conduction edge less the channel's. By our own rule, the glass's valence edge passes over one filled level for every 20 anions, which in oxides usually puts it 0.2 to 0.7 eV under the highest, and with nitrogen can put it further. Its conduction edge passes over up to as many empty levels that are spread over fewer than ten atoms.", "run_times": ["r²SCAN and HSE06 on the channel in our DFT code, 2 runs (3 to 12 atoms): 22 to 28 s each on 16 vCPUs (AMD EPYC, Intel Xeon).", "melt, quench and vibrations of the glass with PET-MAD, 6 runs (98 atoms): 875 to 1,927 s each on 4 vCPUs (AMD EPYC, Intel Xeon).", "r²SCAN relaxation of the glass in our DFT code, 6 runs (98 atoms): 231 to 606 s each on 16 vCPUs (AMD EPYC, Intel Xeon).", "levels of the glass in our DFT code, once with HSE06 and twice with dielectric-dependent PBE0, 6 runs (98 atoms): 158 to 317 s each on 16 vCPUs (AMD EPYC).", "melt and quench of the film with PET-MAD, 16 runs (123 atoms): 1,409 to 2,409 s each on 4 vCPUs (AMD EPYC).", "relaxation of the sheet on the film with PET-MAD and D3, 16 runs (159 atoms): 415 to 736 s each on 4 vCPUs (AMD EPYC).", "r²SCAN+rVV10 relaxation of the stack in our DFT code, 16 runs (159 atoms): 61 to 128 s each on 16 vCPUs (AMD EPYC, Intel Xeon)."]}